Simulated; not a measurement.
{"formula": "Ba2Cu4Zn5", "space_group": "C2/m", "property": "plasma frequency and Fermi velocity", "method": {"name": "r²SCAN", "program": "The DFT code and BoltzTraP2 26.3.1", "known_error": "In our tests on 28 metals, its plasma frequencies missed the measured ones by 13% in the median and were mostly too high, most of all in the magnets Fe and FeSn, at 1.7 and 2.6 times the measured."}, "notes": ["BoltzTraP2 interpolated the bands from 5926 irreducible k-points. The sums over the Fermi surface are at 300 K, without spin–orbit coupling. The plasma frequency is Drude's, unscreened. All electrons are taken to have one mean free path λ, which isn't calculated. Correlations that make electrons heavier are left out."], "values": {"plasma_frequency_eV": 3.4, "rms_fermi_velocity_1e5_m_per_s": 4.54, "resistivity_times_mean_free_path_1e-16_ohm_m2": 20.8, "lowest_plasma_frequency_eV": 3.3, "highest_plasma_frequency_eV": 3.56, "resistivity_times_mean_free_path_along_best_axis_1e-16_ohm_m2": 18.8, "resistivity_times_mean_free_path_along_worst_axis_1e-16_ohm_m2": 22.5}, "structure": {"cell": {"a": 12.959, "b": 5.499, "c": 7.862, "beta": 127.29}, "sites": [["Ba", "4i", 0.27, 0, 0.6944], ["Cu", "4i", 0.2249, 0, 0.0661], ["Cu", "4i", 0.394, 0, 0.4446], ["Zn", "2a", 0, 0, 0], ["Zn", "8j", 0.0529, 0.2537, 0.7699]], "relaxed_in": "r²SCAN", "starting_structure": "a calculated one from the Alexandria database"}, "ground_state": {"method": "r²SCAN", "program": "dft", "energy_above_hull_meV_per_atom": 91, "magnetic_order": "none"}, "notes_on_the_results": {"notes": ["The plasma frequency is 3.56 eV along b, 3.34 at 9° from the normal to the bc plane and 3.30 at 9° from c, with a root mean square of 3.40. On their own k-mesh, these sums have 0.44 states per eV and atom at the Fermi level.", "The resistivity times λ is 18.8 × 10⁻¹⁶ Ω m² along b, 21.6 at 3° from the normal to the bc plane and 22.5 at 3° from c, with a harmonic mean of 20.8."]}, "run_times": {"this_property": ["r²SCAN single point with band energies, 14 runs (11 atoms, 240 k-points): from 25 s (bands at 106 k-points) to 81 s (bands at 1,004 k-points) on 16 vCPUs, summing to 11 min.", "BoltzTraP2, band interpolation and Boltzmann transport, 4 runs (11 atoms, 6 bands): from 4 s (106 irreducible k-points) to 29 s (2,008 irreducible k-points) on 4 vCPUs (AMD EPYC), summing to 46 s.", "BoltzTraP2, band interpolation and Boltzmann transport (11 atoms, 6 bands, 5,926 irreducible k-points): 1.8 min on 32 vCPUs (AMD EPYC).", "Together these used 3.9 vCPU-hours."]}}